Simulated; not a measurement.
{"formula": "LaCo4B4", "space_group": "P4_2/n", "property": "surface energy and work function", "of": {"face": "(1 1 0)", "termination": "half a plane of La, with B at 0.68 Å beneath it as cut"}, "method": {"name": "r²SCAN on a slab", "program": "dft", "known_error": "In our r²SCAN tests, work functions were 0.2 eV too low on average and up to 0.7 (37 faces of 16 crystals), and five elements' mean surface energies within 21% of measurement; compounds' are untested."}, "notes": ["The slab has no spin, so any moment that Co would take up at the face is left out.", "The surface stress is rough: in our test on one face of a metal, it went from 0.8 to 1.9 N/m with the mesh and the thickness.", "The cut leaves half of one plane on each side, and a face that ends in a whole plane can have very different values.", "The cut breaks 31.8 La–B (2.82 to 3.30 Å), 21.2 La–Co (2.93 to 3.05 Å), 10.6 Co–B (2.06 Å), 5.3 B–B (1.81 Å), 5.3 Co–Co (2.68 Å) and 5.3 La–La (3.77 Å) bonds per nm², for the two new faces together.", "The slab is bare and stoichiometric. A learned potential (PET-OMat) chose its cut and starting positions, from which r²SCAN relaxed it. A reconstruction may have been missed, and no other thickness was tried.", "The remaining notes are on the crystal's structure and ground state.", "r²SCAN puts the magnetic metals Cr, Fe and Co too low in energy beside many of their compounds, so one that has been made can seem unstable, most of all where that element is among its competing phases."], "structure": {"origin_choice": 2, "cell": {"a": 7.09, "c": 3.765}, "sites": [["La", "2a", 0.25, 0.25, 0.25], ["Co", "8g", 0.1082, 0.6347, 0.1448], ["B", "8g", 0.0468, 0.911, 0.147]], "relaxed_in": "r²SCAN", "starting_structure": "a calculated one from the Materials Project", "slab": {"atoms": 108, "thickness_A": 15.0, "surface_cell": {"a": 7.53, "b": 10.03, "gamma": 90.0}}}, "values": {"surface_energy_J_per_m2": 1.86, "work_function_eV": 2.13, "tensile_surface_stress_averaged_over_directions_N_per_m": 2.9, "outer_atoms_move_out_from_slab_middle_A": {"La": -0.05}}, "ground_state": {"method": "r²SCAN", "program": "dft", "energy_above_hull_meV_per_atom": 24, "magnetic_order": "none"}, "run_times": {"this_property": ["The learned potential PET-OMat, first guess at the structure, which DFT may not use (18 atoms): 8 s on 4 vCPUs (AMD EPYC).", "The learned potential PET-OMat, screening and relaxations of candidate slabs, 3 runs (at most 112 atoms): from 66 s (1 face) to 4.4 min (13 faces) on 16 vCPUs (AMD EPYC), summing to 7.0 min.", "r²SCAN relaxation in a fixed cell, 4 runs (cell with vacuum): from 88 s (36 atoms, 60 k-points, 6 steps) to 1.9 min (72 atoms, 30 k-points, 6 steps) on 16 vCPUs (AMD EPYC), summing to 6.9 min.", "r²SCAN single point, 8 runs: from 34 s (18 atoms, 1,305 k-points) to 2.5 min (72 atoms, 64 k-points, cell with vacuum) on 16 vCPUs (AMD EPYC), summing to 12 min.", "Together these used 7.0 vCPU-hours.", "These runs were for 4 cuts of its faces together."]}}